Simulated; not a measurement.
{"step": "CH3N(CH3)CHC(CH3)O* → N(CH3)2* + CH3C(CH)O*", "face": "η₂-CuAl(001)", "about": "Part of a network of reactions for the thermal atomic layer deposition of CuAl on itself. The slab was cut from the crystal at rev-vdW-DF2's lattice (a = 12.064, b = 4.085, c = 6.914 Å), and is 11.3 Å thick, with its lowest 70% of atoms held and Al and Cu outermost. That cell is monoclinic, with β = 124.9°. In rev-vdW-DF2 it had the lowest surface energy of 43 endings of 6 low-index faces that aren't polar, each in its smallest cell, at chemical potentials midway between those of the film's equilibria with its two neighbouring solids. In rev-vdW-DF2's tests of this slab with Cl, CO and an adatom, a finer k-mesh than the energies' moved an energy of adsorption by up to 0.02 eV (1.6%), a wider cell (where the site was the same) by 0.01 eV (1.1%), and more held layers by 0.05 eV (3.6%), where the percentages are of those energies' mean size. The film is taken to be this form of the crystal, though it may grow in another, or be amorphous.", "method": "Plane-wave PAW DFT in our DFT code. rev-vdW-DF2 made the structures and vibrations, from starts that learned potentials proposed, and r²SCAN+rVV10, optB88-vdW and RPBE are single points on those structures. optB88-vdW is close kin to rev-vdW-DF2, so their agreement shows little, and RPBE has no dispersion, so it binds large fragments too weakly. A star marks what is adsorbed. Each fragment is alone in its cell on a clean face, where a film that grows is crowded and rough. Energies are electronic, with no zero-point energy unless they say so. The slab is Al60Cu55, with its lowest 80 atoms held, in a cell of 1.23 nm² by 30 Å, with a dipole correction. Its k-mesh is 2×2 shifted for structures and 3×3 shifted for energies, which are extrapolated from a Gaussian smearing of 0.2 eV. Each energy had a search for lower electronic states. rev-vdW-DF2's also tested for a magnet, and the other methods have spin only where it found one. Wavenumbers are with the slab held still, so by the reduced mass the stretch of a bond to one of its atoms is too low, by up to about half where that atom is much the lighter. Reactants and products are each at their lowest found, and apart, from runs that aren't among those timed here. Atoms count as bonded within 1.22 times the sum of their covalent radii plus 0.1 Å, and hollows of different stacking aren't told apart.", "search": "The learned potential PET-MAD began 18 scans and 40 guesses with the bonds half made, and refined the lowest, which it also tried at 24 other places. Another learned potential climbed from 32 copies of the lowest tops. DFT tried 1 of the lowest paths, and a lower one may exist. Moves between sites and conformers are taken to be faster than the step. One calculator jumped between all these structures, which is the likely cause of any warning on its trajectory's energy.", "known_errors": ["Against 15 barriers of small molecules on Ru, Rh, Ir and NiAl, derived from measurements (three are those of functionals that match molecular beams, one of them RPBE), the mean absolute error was 0.41 eV (46% of the mean size) in rev-vdW-DF2, 0.50 (55%) in r²SCAN+rVV10, 0.35 (39%) in optB88-vdW and 0.16 (18%) in RPBE. On average rev-vdW-DF2 put the 7 from the gas 0.56 eV (77%) too low, the 5 splittings on the surface 0.29 eV (31%) too low and the 3 recombinations 0.28 eV (22%) too high. In rev-vdW-DF2, 29 differences between them of over 0.2 eV (0.87 on average) were 58% off, and 86% had the right sign. So rev-vdW-DF2 missed our pass mark (0.2 eV and 25%, with differences under 50% off and 85% right in sign). RPBE met it. Trends between faces are barely tested. No measured case had a halogen, a precursor or a large ligand, or was on Mo or a silicide.", "A random 162 steps were searched again on PET-MAD alone, about three times as hard and from another seed. In rev-vdW-DF2 its top was over 0.1 eV lower (about 14% of a typical barrier) in 24, and that much higher in 11. Only 10 of the lower ones were converged saddles that lead to the products, and those were at most 0.5 eV lower.", "As a test of the program alone, VASP made r²SCAN+rVV10 single points on the same structures for 1099 steps of smaller fragments without spin. Its barriers differed from our DFT code's by a mean 0.004 eV (0.6% of their mean size), and by at most 0.03."], "outcome": "The top is a saddle that was converged on DFT's forces, with a negative curvature along its mode. DFT relaxations from its two sides gave the structures before and after it. Those could stop at 0.05 eV/Å, so either may be a shelf and no true minimum.", "top_above_the_reactants_eV": {"rev-vdW-DF2": 0.68, "r²SCAN+rVV10": 0.73, "optB88-vdW": 0.57, "RPBE": 0.56, "range": "0.17 eV, 27% of their mean size (0.16 eV without RPBE)"}, "reaction_energy_eV": {"rev-vdW-DF2": -0.69, "r²SCAN+rVV10": -0.54, "optB88-vdW": -0.83, "RPBE": -0.94, "range": "0.40 eV, 53% of their mean size (0.29 eV without RPBE)", "signs": "agree"}, "rates": {"about": "By transition-state theory, at kT/h over the highest in free energy of the top and the two sides, with no tunnelling, diffusion or count of equivalent paths. Where two fragments meet, a constant is per site, and is to be multiplied by both coverages. The adsorbate's atoms vibrate harmonically on a rigid slab, with imaginary modes and those under 50 cm⁻¹ raised to that, which understates the entropy of what is loosely bound.", "°C": [200, 300, 400], "forward": {"rev-vdW-DF2_zero_point_change_to_the_top_eV": -0.11, "rev-vdW-DF2_prefactor_over_the_top_at_300_°C_per_s": "1.9e+13", "log10_rate_constant_per_s": {"rev-vdW-DF2": [7.1, 8.2, 9.0], "r²SCAN+rVV10": [6.6, 7.8, 8.7], "optB88-vdW": [8.2, 9.2, 9.9], "RPBE": [8.4, 9.3, 9.9], "range": [1.8, 1.5, 1.2], "range_without_RPBE": [1.6, 1.4, 1.2]}}, "backward": {"rev-vdW-DF2_zero_point_change_to_the_top_eV": -0.01, "rev-vdW-DF2_prefactor_over_the_top_at_300_°C_per_s": "2.8e+12", "log10_rate_constant_per_s": {"rev-vdW-DF2": [-2.1, 0.5, 2.3], "r²SCAN+rVV10": [-0.9, 1.4, 3.1], "optB88-vdW": [-2.5, 0.1, 2.0], "RPBE": [-3.4, -0.6, 1.3], "range": [2.5, 2.0, 1.8], "range_without_RPBE": [1.6, 1.3, 1.1]}}}, "in_rev-vdW-DF2": {"apart": {"CH3N(CH3)CHC(CH3)O*": "O to 1 Al; C to 1 Al; N to 1 Al", "N(CH3)2*": "N to 2 Al", "CH3C(CH)O*": "C to 2 Al; O to 1 Al"}, "along_the_path": {"before": {"eV_against_the_top_on_the_structures_mesh": -0.68, "parting_C7–N9_Å": 1.48, "bonded": "O to 1 Al; C to 1 Al; N to 1 Al"}, "top": {"eV_against_the_top_on_the_structures_mesh": 0.0, "parting_C7–N9_Å": 2.0, "bonded": "O to 1 Al; C to 1 Al; N to 1 Al"}, "after": {"eV_against_the_top_on_the_structures_mesh": -0.91, "parting_C7–N9_Å": 3.65, "bonded": "O to 1 Al; C to 1 Al; N to 1 Al"}}, "at_the_top": {"bonds_to_the_slab_Å": {"O6–Al(s)": [1.8], "C7–Al(s)": [2.02], "N9–Al(s)": [1.98]}, "own_bonds_Å": {"C1–C5": 1.5, "C5–O6": 1.31, "C5–C7": 1.42, "N9–C10": 1.47, "N9–C14": 1.47}, "bader_charge_e": -1.62, "bader_charges_e": {"C1": 0.03, "C5": 0.64, "O6": -1.36, "C7": -0.51, "N9": -1.11, "C10": 0.3, "C14": 0.3}, "work_function_eV": {"clean": 4.09, "with_it": 3.56}, "moment_of_the_cell_μB": 0.64, "largest_move_of_a_slab_atom_Å": 0.44, "wavenumbers_cm-1": "377i 64 87 108 128 142 180 205 215 230 250 268 279 292 389 479 519 572 606 876 891 953 988 1003 1011 1061 1100 1119 1122 1193 1293 1308 1340 1371 1393 1411 1418 1422 1431 1438 1439 2883 2903 2907 2947 2959 2963 2964 2997 3004 3039", "structure_Å": "C1 0.00 0.00 3.88; H2 0.92 0.36 4.37; H3 -0.48 -0.75 4.53; H4 -0.71 0.84 3.78; C5 0.27 -0.60 2.53; O6 -0.82 -0.94 1.88; C7 1.59 -0.76 2.02; H8 2.34 -0.42 2.74; N9 2.19 -2.67 2.07; C10 1.27 -3.36 2.98; H11 1.60 -4.41 3.14; H12 0.26 -3.39 2.55; H13 1.23 -2.85 3.96; C14 3.52 -2.58 2.69; H15 3.45 -2.20 3.72; H16 4.01 -3.57 2.70; H17 4.15 -1.89 2.11; Al(s) -1.26 -1.46 0.22; Al(s) 1.92 0.00 0.18; Al(s) 2.14 -3.41 0.24"}}, "run_times": ["a search for a fragment's poses with the learned potential PET-MAD (132 atoms): 1,180 s on 16 vCPUs (AMD EPYC).", "a search for a step's saddles with the learned potential PET-MAD (132 atoms): 1,293 s on 16 vCPUs (AMD EPYC).", "rev-vdW-DF2 search for a saddle and its ends in our DFT code, with the learned potential PET-MAD choosing the steps (132 atoms): 878 s on 16 vCPUs (Intel Xeon).", "rev-vdW-DF2 relaxation of a slab in our DFT code (115 atoms): 109 s on 16 vCPUs (Intel Xeon).", "rev-vdW-DF2 single point on a slab in our DFT code, with a search for lower electronic states, 3 runs (115 to 132 atoms): 36 to 3,118 s each on 16 vCPUs (AMD EPYC, Intel Xeon).", "r²SCAN+rVV10 single point on a slab in our DFT code, with a search for lower electronic states (115 atoms): 228 s on 16 vCPUs (AMD EPYC).", "optB88-vdW single point on a slab in our DFT code, with a search for lower electronic states (115 atoms): 135 s on 16 vCPUs (Intel Xeon).", "RPBE single point on a slab in our DFT code, with a search for lower electronic states (115 atoms): 85 s on 16 vCPUs (AMD EPYC).", "searches for saddles and their ends with a learned potential, and not DFT (132 atoms): 21 s on one shared H100.", "r²SCAN+rVV10 single point on a slab in our DFT code, with a search for lower electronic states (132 atoms): 755 s on 32 vCPUs (Intel Xeon).", "optB88-vdW single point on a slab in our DFT code, with a search for lower electronic states (132 atoms): 558 s on 32 vCPUs (Intel Xeon).", "RPBE single point on a slab in our DFT code, with a search for lower electronic states (132 atoms): 289 s on 32 vCPUs (Intel Xeon).", "rev-vdW-DF2 force constants of an adsorbate by finite differences in our DFT code, 3 runs (132 atoms): 700 to 1,282 s each on 16 vCPUs (AMD EPYC, Intel Xeon)."]}